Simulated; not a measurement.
{"property": "adsorption energy", "adsorbate": "Hthd", "adsorbate_name": "2,2,6,6-tetramethyl-3,5-heptanedione (enol)", "adsorbate_formula": "C11H20O2", "surface": "W(110), with half a layer of O in threefold hollows (2×1)", "series": ["Adsorption of the β-diketones on W(110), with half a layer of O in threefold hollows (2×1), changing the end groups", "Adsorption of Hthd on metals with adsorbed O, changing the metal, with its usual cover of O"], "definition": "The energy of the slab with one adsorbate, less those of the relaxed clean slab and the free adsorbate, so that a negative one means binding. It has no zero-point, thermal or spin–orbit term.", "method": "Plane-wave PAW DFT, with a dipole correction and Gaussian smearing of 0.2 eV, extrapolated to none. r²SCAN+rVV10 relaxed the slabs at a cutoff of 570 eV with a shifted 2×2 mesh, and their energies are single points with a shifted 3×3 mesh. rev-vdW-DF2 and vdW-DF2 each relaxed the lowest structure and its references again, with no search of its own (so a looser form may be lower in it) and with the slab scaled to its own lattice, at 510 eV (570 for vdW-DF2). The free adsorbate is in a box, at Γ with 0.01 eV of smearing, relaxed from a conformer that the learned potential OrbMol chose. The DFT code's cutoffs are the middle of a smooth edge, and its single points have its search for lower electronic states. The slab's runs have no spin.", "slab": "The slab was cut from the bulk crystal, with 4 atomic layers. The lowest 2 are held at the bulk's places. Its pattern was then repeated in a wider cell. Its cell has 96 W and 12 O, and one adsorbate on one side, which is 0.59 per nm².", "search": "The learned potential PET-MAD with D3 and another learned potential proposed poses from 240 starts and 48 further moves. DFT took a few steps in 10 trials, and went on to relax 5. The search was for the whole molecule, and didn't look for its reactions, whose products may lie much lower. Starts were put in contact, so a barrier may lie between the gas and a structure here.", "known_errors": "This sort of face wasn't checked against measurements. On others r²SCAN+rVV10 mostly bound small adsorbates too strongly, with mean errors of 23% for atoms, radicals and CO on bare metals, 31% for other molecules there and 41% on bare conducting compounds. Against the RPA on its own structures, on Cu, Ru, Mo and TiN, r²SCAN+rVV10 bound molecules more strongly by 0.42 eV on average (44%, in 38 cases), and atoms and radicals by 0.45 eV (12%, in 17). rev-vdW-DF2 did so by 21% and 13%. In 70 random cases, two searches that were at least as thorough as this one differed by over 0.05 eV in five (by up to 1.2 eV, or about 50%), and in a sixth only one of them found a minimum with the molecule whole. So a lower structure is missed in a few per cent or more. In 25 cases, 1.3 to 2 times the area moved the energy by 0.02 eV on average (1%), and 0.19 at most. On ten metallic faces two more held layers moved CO's and O's energies by 0.06 eV on average (2%), and by 0.13 at most.", "adsorption_energy_eV": {"r²SCAN+rVV10": -1.22, "rev-vdW-DF2": -0.95, "vdW-DF2": -0.84}, "agreement": "The 3 functionals agree on the sign. They span 0.38 eV, or 31% of r²SCAN+rVV10's value.", "log10_of_the_desorption_rate_per_s": {"about": "Only an estimate, which takes the binding energy for the barrier. Its prefactor of 1e16 per second is assumed, and could be off by two or three powers of ten. Each 0.1 eV of error in the energy is about another, and r²SCAN+rVV10 mostly binds too strongly, so the true rate is probably higher, and may lie outside the range. A reaction may come first.", "150 °C": {"r²SCAN+rVV10": 1, "range_over_the_functionals": [1, 6]}, "300 °C": {"r²SCAN+rVV10": 5, "range_over_the_functionals": [5, 9]}}, "in_r²SCAN+rVV10": {"geometry": {"about": "A bond here is a distance within 0.4 Å of the sum of two covalent radii, or 0.3 Å with H.", "binding": "1 of its O is bonded to 1 W of the surface.", "bonds_to_the_surface": {"adsorbate O (which had bonds to 1 C) to surface W (which had 1 O among its neighbours)": {"ang": [2.21], "bond_index_ICOBI": [0.3]}}, "height_of_its_lowest_O_over_the_outermost_O_ang": 1.13, "its_most_changed_bonds_free_and_adsorbed_ang": {"O–H": [[1.03, 0.98]], "C–O": [[1.252, 1.271], [1.316, 1.325]], "C–C": [[1.431, 1.418], [1.526, 1.533], [1.536, 1.542], [1.537, 1.543]]}, "largest_move_in_the_slab_but_for_H_ang": {"W": 0.19}, "shortest_distance_to_its_periodic_images_ang": 4.97}, "parts_of_the_energy_eV": {"straining_the_slab": 0.29, "straining_the_adsorbate": 0.43, "between_its_periodic_images_without_the_slab": 0.0, "joining_the_two_in_those_shapes": -1.94}, "rVV10's_term_within_the_whole_eV": -0.92, "bader_charges_e": {"net_on_the_adsorbate's_atoms": 0.04, "at_its_closest_bonds_before_and_after": {"adsorbate O (which had bonds to 1 C)": [-1.19, -1.24], "surface W (which had 1 O among its neighbours)": [0.39, 0.6]}}, "dipole_of_the_free_adsorbate_debye": 2.77, "work_function_clean_and_covered_eV": [5.13, 3.95], "d_band_centre_of_the_clean_site_from_the_fermi_level_eV": {"W": -0.18}, "other_relaxed_structures": [{"binding": "1 of its O is bonded to 1 W of the surface. It donates 1 hydrogen bond.", "closest_bonds": ["adsorbate O (which had bonds to 1 C) to surface W (which had 1 O among its neighbours), 2.17 Å"], "energy_from_the_same_zero_eV": -1.19}, {"binding": "1 of its O is bonded to 1 W of the surface.", "closest_bonds": ["adsorbate O (which had bonds to 1 C) to surface W (which had 1 O among its neighbours), 2.24 Å"], "energy_from_the_same_zero_eV": -1.18}, {"binding": "No atom of it is within bonding distance of the surface, and it has no ordinary hydrogen bond.", "energy_from_the_same_zero_eV": -0.88}], "structure": {"about": "In Å, from the slab's nearest atom, with z along the outward normal.", "cell_ang": [[13.78, 0.0, 0.0], [-3.989, 12.308, 0.0], [0.0, 0.0, 32.0]], "adsorbate": ["C -0.86 -3.35 4.08", "C 0.05 -2.12 3.94", "C 1.35 -2.51 3.26", "C 0.38 -1.57 5.35", "C -0.66 -1.01 3.18", "O -0.12 -0.50 2.15", "C -1.87 -0.50 3.72", "C -2.30 0.79 3.55", "O -1.63 1.68 2.84", "C -3.49 1.37 4.28", "C -3.05 1.60 5.74", "C -4.68 0.40 4.25", "C -3.91 2.71 3.68", "H -1.78 -3.12 4.63", "H -0.32 -4.12 4.63", "H -1.14 -3.75 3.10", "H 2.03 -1.66 3.16", "H 1.17 -2.92 2.26", "H 1.85 -3.29 3.84", "H -0.52 -1.33 5.91", "H 1.00 -0.67 5.28", "H 0.93 -2.33 5.90", "H -2.40 -1.10 4.44", "H -0.81 1.28 2.49", "H -2.18 2.27 5.79", "H -3.87 2.06 6.30", "H -2.79 0.66 6.23", "H -5.52 0.85 4.78", "H -4.99 0.19 3.23", "H -4.45 -0.55 4.74", "H -4.77 3.10 4.22", "H -4.21 2.60 2.63", "H -3.11 3.45 3.72"], "nearest_atoms_of_the_slab": ["W 0.00 0.00 0.00", "O 1.09 1.48 1.06", "O -0.41 -4.80 1.02", "O 2.84 -0.68 1.01", "O -2.21 -2.74 1.03", "O -4.04 -0.69 1.02", "O -5.85 1.36 1.02", "O -0.75 3.45 0.99", "W 1.82 -2.02 -0.19", "W -1.80 2.12 -0.19", "W -0.59 -3.09 -0.15", "W -4.20 1.03 -0.14", "W 1.24 -5.13 -0.13", "W -3.62 4.16 -0.17", "W -2.40 -1.04 -0.14", "W -6.01 3.08 -0.13", "O -2.59 5.46 1.02", "O 4.65 -2.74 1.03", "W 0.89 3.10 -0.15", "W 3.63 -4.04 -0.18", "W -6.89 0.07 -0.17"]}}, "as_the_other_functionals_relaxed_it": {"rev-vdW-DF2": {"lattice_longer_by_percent": 0.3, "bond_from_its_O_to_W_ang": 2.22}, "vdW-DF2": {"lattice_longer_by_percent": 2.7, "binding": "No atom of it is within bonding distance of the surface, and it has no ordinary hydrogen bond.", "distance_from_its_O_to_W_ang": 3.06}}, "orbital_levels_from_the_vacuum_eV": {"about": "An empty level within 1.2 eV of the vacuum is left out.", "r²SCAN+rVV10": {"free_adsorbate": {"highest_filled": -6.02, "lowest_empty": -1.98}}}, "runs_below": "They are those on the slab with its adsorbate, and any that ran out of memory. The references' had like inputs, and are left out with their warnings. The first steps were stopped after six on purpose, which the DFT code can call a failure.", "run_times": ["relaxations with a learned potential, and not DFT (141 atoms): 50 s on one shared H100.", "search for poses with the learned potential PET-MAD-S 1.6.0 and D3 (141 atoms): 1,433 s on 16 vCPUs (AMD EPYC).", "run in the DFT code that needed more memory, 9 runs: 159 to 454 s each on 8 vCPUs (AMD EPYC, Intel Xeon).", "r²SCAN+rVV10 first steps from several poses in the DFT code, 3 runs (141 atoms): 1,526 to 2,812 s each on 16 vCPUs (AMD EPYC, Intel Xeon).", "r²SCAN+rVV10 relaxation, 5 runs (141 atoms): 755 to 4,005 s each on 16 vCPUs (AMD EPYC, Intel Xeon).", "r²SCAN+rVV10 single point, 4 runs (141 atoms): 271 to 1,169 s each on 32 vCPUs (AMD EPYC, Intel Xeon).", "rev-vdW-DF2 relaxation (141 atoms): 1,832 s on 16 vCPUs (Intel Xeon).", "rev-vdW-DF2 single point (141 atoms): 123 s on 32 vCPUs (AMD EPYC).", "vdW-DF2 relaxation (141 atoms): 2,465 s on 16 vCPUs (Intel Xeon).", "vdW-DF2 single point (141 atoms): 122 s on 32 vCPUs (AMD EPYC)."]}